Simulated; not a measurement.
{"formula": "InGa7As8", "space_group": "F-43m", "property": "point defect", "of": {"defect": "interstitial H"}, "method": {"name": "DD-RSH-CAM supercell at one k-point, with the atoms held where r²SCAN left them after a search in PBEsol, and corrected for its size", "program": "VASP 6.6.1, with our DFT code for the band gap and the permittivities, and pydefect 0.10.1 for the correction", "known_error": "Hydrogen's levels were 0.13 eV from measured ones on average in eight semiconductors."}, "notes": ["Charges from +1 to −1 were calculated, in a supercell of 64 atoms whose images lie 11.4 Å apart. There, at one mean-value k-point, away from Γ, VASP relaxed twelve defect structures with PBEsol, and then, with r²SCAN, the best at each charge that the defect held. A relaxation stops, often at its first step in the second functional, once it is predicted to gain under 4 meV more in the first or 8 meV in the second, and that gain is counted. One that runs out of steps may have up to 50 meV left. The size correction (after Kumagai and Oba) uses a static permittivity of 14.1.", "Only its likeliest places were calculated, so a lower one may have been missed. Only the nearest neighbours are listed, so longer bonds may be left out."], "structure": {"cell": {"a": 11.448}, "sites": [["In", "4a", 0, 0, 0], ["Ga", "4b", 0.5, 0.5, 0.5], ["Ga", "24g", 0.0001, 0.25, 0.25], ["As", "16e", 0.1298, 0.1298, 0.1298], ["As", "16e", 0.625, 0.625, 0.625]], "relaxed_in": "r²SCAN", "starting_structure": "an ordered model of a disordered alloy, made by putting other elements into a structure from the Materials Project or the Crystallography Open Database and relaxing it with the learned potential PET-OMat"}, "values": {"host_band_gap_eV": 1.19, "stable_charges": [1, -1], "transition_levels": [{"charges": "+1/-1", "above_valence_band_eV": 0.88, "below_conduction_band_eV": 0.32}]}, "ground_state": {"method": "r²SCAN", "program": "our DFT code", "energy_above_hull_meV_per_atom": 14, "magnetic_order": "none"}, "notes_on_the_results": {"notes": ["VASP then ran DD-RSH-CAM on two of the defect's structures and on the perfect cell, with the atoms held. Those are the states that were stable in r²SCAN or might become so, and the hybrid hasn't tested any other charge. The valence-band top is the perfect cell's highest level, moved by r²SCAN's step from its k-point to the true top, and the gap of 1.2 eV is DD-RSH-CAM's by our DFT code. DD-RSH-CAM's share of exact exchange falls from 100% at short range to 8% at long range, which is the inverse of the crystal's electronic permittivity, and is half way between at 0.4 Å.", "As the Fermi level rises through the gap, the defect's charge goes from +1 to −1. (+1/−1) lies 0.88 eV above the valence-band top and 0.32 eV below the conduction-band bottom. It takes more than one electron at once (negative U), and there the charge 0 lies 0.31 eV higher by a hydrogen-like estimate.", "Counting from the valence-band top, the study from r²SCAN's energies, in HSE06's gap of 1.1 eV, has (+1/−1) at 0.76 eV. That puts (+1/−1) 0.29 eV below HSE06's conduction-band bottom.", "At a charge of +1, it has 1 As at 1.50 Å. At a charge of −1, it has 1 Ga at 1.63 Å.", "The remaining notes are on the crystal's structure and ground state.", "At its size, the gap in r²SCAN is typically 20 to 40% too narrow, by our tests, and can be under half the real one."]}, "run_times": {"this_property": ["Our DFT code, r²SCAN DFPT permittivity and Born charges with their ground state (16 atoms, 5×5×5 k-mesh, 5×5×5 k-mesh for the density and further k-points of its own for the field's response): 60 s on 16 vCPUs (AMD EPYC).", "Our DFT code, RPA@r²SCAN dielectric matrix at one q-point with its ground state (16 atoms, 1 k-point, 1,565 empty bands, 150 eV screening cutoff): 25 s on 16 vCPUs (AMD EPYC).", "Our DFT code, DD-RSH-CAM single point (16 atoms, 4×4×4 k-mesh): 1.9 min on 16 vCPUs (AMD EPYC).", "Our DFT code, r²SCAN single point (16 atoms, 3×3×3 k-mesh): 6 s on 4 vCPUs (AMD EPYC).", "Our DFT code, HSE06 single point (16 atoms, 4×4×4 k-mesh): 68 s on 16 vCPUs (AMD EPYC).", "Our DFT code, r²SCAN single point with band energies (16 atoms, 4×4×4 k-mesh, bands at 4 k-points): 10 s on 4 vCPUs (AMD EPYC).", "Our DFT code, r²SCAN DFPT Γ-point phonons, permittivity and Born charges with their ground state (16 atoms, 5×5×5 k-mesh, 5×5×5 k-mesh for the density and further k-points of its own for the field's response): 1.9 min on 16 vCPUs (AMD EPYC).", "pydefect, finite-size charge corrections, 14 runs: 2 to 4 s each on 4 vCPUs, summing to 34 s.", "Its runs, timed or not, include those on the perfect crystal, and the semilocal search for the defect's structures."]}}